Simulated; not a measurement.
{"formula": "Ba2BiFeO6", "space_group": "Fm-3m", "property": "magnetic ground state among collinear orders", "method": {"name": "r²SCAN+U (U = 2.5 eV on Fe)", "program": "dft", "known_error": "On oxides and halides with a U in our tests, it told rightly whether a magnet has a net moment or is an antiferromagnet in 158 of 184, missed measured ordered moments by 0.3 μB on average, and gave an order to 10 of 11 that really have none. Its competing phases and elements may have used one too. Put on one zero, their energies agreed within 0.13 meV per atom in nine of ten, but about one magnetic run in fifty ended in another state."}, "notes": ["The moments are spins alone, and a site's is that within a sphere whose radius is about 0.4 of its atom's shortest bond.", "The values with spin–orbit coupling rest on a further run, with no atom moved and the spins started along c. All the others leave it out.", "In our tests on oxides, the gap in r²SCAN with a U missed measured ones by 0.5 eV on average, and was about as often too wide as too narrow."], "caution": "Some of these results are doubtful; see the notes after them.", "structure": {"cell": {"a": 8.266}, "sites": [["Ba", "8c", 0.25, 0.25, 0.25], ["Bi", "4a", 0, 0, 0], ["Fe", "4b", 0.5, 0.5, 0.5], ["O", "24e", 0.2554, 0, 0]], "relaxed_in": "r²SCAN+U (U = 2.5 eV on Fe)", "starting_structure": "a calculated one from the Alexandria database"}, "values": {"magnetic_order": "antiferromagnetic", "kind_of_order_is_decided_in_this_method": true, "net_moment_μB_per_formula_unit": 0.0, "site_moments_μB": {"Fe": [3.93, -3.93], "O": [0.06, -0.06, 0.0]}, "with_spin_orbit": {"sizes_of_spin_moments_μB": {"Fe": 3.92}}, "without_it_on_the_same_k_points": {"sizes_of_spin_moments_μB": {"Fe": 3.93}}, "list_of_orders": [{"order": "the ground state's order (spins opposed in 2/3 of the Fe–Fe pairs at 5.85 Å)", "energy_meV_per_magnetic_atom": -121}, {"order": "spins opposed in half of the Fe–Fe pairs at 5.85 Å", "energy_meV_per_magnetic_atom": -81}, {"order": "parallel spins", "energy_meV_per_magnetic_atom": 0}, {"order": "no moments", "energy_meV_per_magnetic_atom": 3365}]}, "ground_state": {"method": "r²SCAN+U", "program": "dft", "energy_above_hull_meV_per_atom": 0}, "notes_on_the_results": {"notes": ["By their coarse meshes of k-points, the list's energies can be several meV off.", "Spins are opposed in 2/3 of the Fe–Fe pairs at 5.84 Å and in none at 8.27 Å. The spins form alternating (100) layers, 4.1 Å apart.", "This is the lowest state found from four collinear starts. The list's distances and energies, per Fe, are from rougher runs with fewer k-points, on the structure relaxed from parallel spins. With the two compared states relaxed and with the full k-points, this state lies 127 meV per Fe below parallel spins. In the list, the state at +3365 is a metal.", "In its magnetic order, a distortion strains the crystal by up to 0.2%, which is averaged out in the structure that is given.", "The electrons with a U may settle in several states, and this is the lowest that a search found in this cell."]}}